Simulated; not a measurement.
{"formula": "Sr2GaBiSb", "space_group": "Pmmn", "property": "plasma frequency and Fermi velocity", "method": {"name": "r²SCAN+rVV10", "program": "The DFT code and BoltzTraP2 26.3.1", "known_error": "In our tests on 28 metals, its plasma frequencies missed the measured ones by 13% in the median and were mostly too high, most of all in the magnets Fe and FeSn, at 1.7 and 2.6 times the measured."}, "notes": ["BoltzTraP2 interpolated the bands from 1264 irreducible k-points. The sums over the Fermi surface are at 300 K, without spin–orbit coupling. The plasma frequency is Drude's, unscreened. All electrons are taken to have one mean free path λ, which isn't calculated. Correlations that make electrons heavier are left out."], "structure": {"origin_choice": 2, "cell": {"a": 4.988, "b": 8.501, "c": 7.897}, "sites": [["Sr", "4e", 0.25, 0.5068, 0.2302], ["Ga", "2a", 0.25, 0.25, 0.5702], ["Bi", "2b", 0.25, 0.75, 0.5893], ["Sb", "2a", 0.25, 0.25, 0.9036]], "relaxed_in": "r²SCAN+rVV10", "starting_structure": "a calculated one from the Alexandria database"}, "values": {"plasma_frequency_eV": 3.53, "rms_fermi_velocity_1e5_m_per_s": 6.94, "resistivity_times_mean_free_path_1e-16_ohm_m2": 31.2, "lowest_plasma_frequency_eV": 0.91, "highest_plasma_frequency_eV": 5.48, "resistivity_times_mean_free_path_along_best_axis_1e-16_ohm_m2": 15.2, "resistivity_times_mean_free_path_along_worst_axis_1e-16_ohm_m2": 282}, "ground_state": {"method": "r²SCAN+rVV10", "program": "dft", "energy_above_hull_meV_per_atom": 79, "magnetic_order": "none"}, "notes_on_the_results": {"notes": ["The plasma frequency is 5.48 eV along a, 2.55 along b and 0.91 along c, with a root mean square of 3.53. On their own k-mesh, these sums have 0.33 states per eV and atom at the Fermi level.", "The resistivity times λ is 15.2 × 10⁻¹⁶ Ω m² along a, 36.9 along b and 282 along c, with a harmonic mean of 31.2.", "The remaining notes are on the crystal's structure and ground state.", "The crystal's relaxation began in space group P2_1/m with 10 atoms in the primitive cell, and ended within 0.03 Å of the higher symmetry of space group Pmmn."]}, "run_times": {"this_property": ["r²SCAN+rVV10 single point with band energies, 7 runs (10 atoms, 144 k-points): from 12 s (bands at 70 k-points) to 49 s (bands at 1,264 k-points) on 16 vCPUs (AMD EPYC), summing to 2.9 min.", "BoltzTraP2, band interpolation and Boltzmann transport, 4 runs (10 atoms, 4 bands): from 3 s (70 irreducible k-points) to 9 s (1,264 irreducible k-points) on 4 vCPUs (AMD EPYC), summing to 20 s.", "Together these used 47 vCPU-minutes."]}}